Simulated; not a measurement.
{"material": "amorphous Al₁O₀.₆N₀.₆ on 4H-SiC", "family": "amorphous insulators on GaN and silicon carbide", "design": {"channel": "4H-SiC", "host": "Al", "guest": null, "share": 0.1, "nitrogen": 0.5}, "what": "one cell of amorphous Al₁O₀.₆N₀.₆", "formula": "Al60N36O36", "method": "Quenched from the melt with the learned potential PET-MAD, which also gave the vibrations, and relaxed with its cell in r²SCAN (our DFT code). The gap with vibrations is from one snapshot, so its difference from the gap at rest is noisy. A gap is at Γ. It passes over one filled level for every 20 anions, and up to as many empty ones that are spread over fewer than ten atoms. Our DFT code is version 0.2.0, and VASP is version 6.6.1, in our patched build r10. PET-MAD gives forces in two ways, as the gradient of its energy and by a quicker direct prediction, which needn't agree with it. This cell was quenched with the gradient, and the glasses in the method's own check against measurements with the direct forces. The optical permittivity is from r²SCAN in VASP.", "check_against_measurements": {"summary": "Barriers for holes were compared with 18 photoemission values from three groups, mostly of simple oxides on GaN. A change of insulator within one group's values was 0.63 eV off, against 1.03 eV for predicting no change, but among the metal oxides alone it was hardly better than predicting no change. Barriers for electrons failed the same check (1.6 eV off, no better than no change), and oxynitrides, the interface's own dipole and the other properties are unchecked.", "properties": {"barrier for holes": {"bar": "missed, with an error in a change of 0.63 eV, where 0.5 was allowed and predicting no change gives 1.03", "least_change_taken_as_resolved": "0.65 eV"}}, "failed": {"barrier for electrons": "an error in a change of 1.63 eV, against a bar of 0.50 and 1.60 for predicting no change"}}, "known_limit": "Against 12 measured cases on GaN and SiC, ten of this method's conduction edges were within about 0.8 eV, as often high as low. MgO's was about 3 eV too low, and that of an oxide of Al and Ti 1.5 eV too high. So a change in the barrier for electrons between insulators was no better than predicting none.", "caveats": ["By our own rule, a cell is partly crystallised if its cations' strongest Bragg peak is over half a perfect crystal's. Glassy ones have 0.15 to 0.4 of it, and some lie between.", "The hybrid's gaps of these glasses can miss those of real films by about 2 eV either way. Silica's is 9.9 eV against a measured 8.9 (Afanas'ev and Stesmans, 2000), and MgO's barriers on GaN are 2.3 eV for holes and 0.1 for electrons, against a measured 1.2 and 2.8 (Supardan and colleagues, 2019)."], "quench_ps": 13.8, "partly_crystallised": false, "density_g_cm3": 2.925, "optical_permittivity_zz": 3.506, "gap_ev": {"r2scan": 3.163, "hse06": 3.954, "dielectric_dependent_pbe0": 4.973, "dielectric_dependent_pbe0_with_vibrations": 4.908}, "cations": {"Al": {"anions_around": 4.083, "median_bond_angstrom": 1.848}}, "largest_force_left_ev_angstrom": 0.019, "structure_from_learned_potential": {"lattice_angstrom": [[11.523, 0.0, 0.0], [0.0, 11.523, 0.0], [0.0, 0.0, 11.523]], "sites_fractional": [["Al", 0.8538, 0.9941, 0.939], ["Al", 0.303, 0.9485, 0.9275], ["N", 0.4502, 0.5141, 0.676], ["N", 0.3678, 0.2319, 0.0976], ["O", 0.6659, 0.8414, 0.4649], ["N", 0.5216, 0.0741, 0.4494], ["Al", 0.3209, 0.6002, 0.6451], ["Al", 0.3358, 0.0725, 0.1452], ["Al", 0.432, 0.354, 0.6932], ["O", 0.5523, 0.8457, 0.6876], ["O", 0.9615, 0.7287, 0.8358], ["Al", 0.6677, 0.3024, 0.5844], ["N", 0.626, 0.2555, 0.1969], ["Al", 0.5376, 0.7668, 0.4177], ["N", 0.1258, 0.7008, 0.0195], ["N", 0.1432, 0.2729, 0.2379], ["Al", 0.0794, 0.3637, 0.3574], ["O", 0.69, 0.2362, 0.724], ["Al", 0.2787, 0.7741, 0.434], ["N", 0.2699, 0.0489, 0.2958], ["N", 0.4468, 0.8834, 0.8928], ["O", 0.5622, 0.6137, 0.4631], ["N", 0.0343, 0.8757, 0.6692], ["Al", 0.4504, 0.507, 0.8471], ["O", 0.9532, 0.9475, 0.4275], ["O", 0.0078, 0.0552, 0.2143], ["N", 0.9367, 0.3078, 0.6133], ["Al", 0.6657, 0.8235, 0.1629], ["Al", 0.2015, 0.4323, 0.7671], ["O", 0.5992, 0.7691, 0.0378], ["Al", 0.6656, 0.3328, 0.846], ["Al", 0.815, 0.4841, 0.9425], ["Al", 0.3398, 0.9813, 0.5274], ["N", 0.2555, 0.9448, 0.0836], ["N", 0.3528, 0.1037, 0.8505], ["Al", 0.4279, 0.5654, 0.1401], ["Al", 0.753, 0.7669, 0.3615], ["Al", 0.0461, 0.5787, 0.095], ["Al", 0.9437, 0.7828, 0.1703], ["Al", 0.8508, 0.354, 0.4926], ["O", 0.3439, 0.9696, 0.6822], ["O", 0.194, 0.8715, 0.8473], ["Al", 0.0592, 0.8172, 0.9255], ["Al", 0.6438, 0.4011, 0.1194], ["O", 0.809, 0.6349, 0.4129], ["Al", 0.8004, 0.5978, 0.5672], ["Al", 0.2391, 0.591, 0.9835], ["Al", 0.2215, 0.7776, 0.1296], ["N", 0.0898, 0.8297, 0.228], ["Al", 0.586, 0.5716, 0.3104], ["N", 0.9676, 0.6272, 0.2227], ["Al", 0.5995, 0.9038, 0.9503], ["O", 0.8711, 0.2584, 0.1972], ["O", 0.9487, 0.5583, 0.6316], ["Al", 0.0802, 0.6973, 0.3207], ["O", 0.4826, 0.0692, 0.2057], ["O", 0.1832, 0.5251, 0.6414], ["O", 0.3812, 0.2583, 0.3478], ["O", 0.216, 0.2758, 0.947], ["N", 0.7912, 0.7371, 0.644], ["O", 0.789, 0.0983, 0.037], ["Al", 0.7205, 0.0859, 0.7353], ["N", 0.5137, 0.3244, 0.5613], ["Al", 0.941, 0.7448, 0.6861], ["Al", 0.0893, 0.2233, 0.8653], ["Al", 0.6877, 0.8533, 0.6177], ["Al", 0.443, 0.2067, 0.4832], ["Al", 0.9328, 0.418, 0.7211], ["N", 0.4334, 0.5159, 0.2859], ["O", 0.7088, 0.4893, 0.2456], ["Al", 0.8574, 0.5345, 0.3015], ["Al", 0.841, 0.2435, 0.0422], ["O", 0.9216, 0.8186, 0.0265], ["O", 0.8592, 0.0647, 0.7937], ["N", 0.7418, 0.2348, 0.4615], ["O", 0.114, 0.2452, 0.4579], ["N", 0.0589, 0.3826, 0.817], ["Al", 0.0164, 0.2032, 0.17], ["Al", 0.0784, 0.5595, 0.5301], ["N", 0.1686, 0.4695, 0.0752], ["N", 0.6119, 0.7278, 0.2782], ["O", 0.6285, 0.9594, 0.094], ["Al", 0.6668, 0.089, 0.1591], ["Al", 0.4594, 0.7675, 0.7825], ["Al", 0.0607, 0.2228, 0.599], ["Al", 0.0593, 0.3937, 0.9768], ["O", 0.2853, 0.3065, 0.7144], ["O", 0.0057, 0.9692, 0.9088], ["N", 0.2938, 0.5254, 0.8551], ["Al", 0.754, 0.2329, 0.3015], ["Al", 0.2302, 0.3208, 0.1094], ["O", 0.7171, 0.0113, 0.6012], ["O", 0.7517, 0.881, 0.9004], ["Al", 0.0525, 0.8664, 0.508], ["N", 0.7216, 0.4559, 0.5634], ["Al", 0.3763, 0.2418, 0.9294], ["N", 0.9337, 0.4211, 0.3784], ["N", 0.7478, 0.0694, 0.3001], ["Al", 0.0045, 0.0064, 0.7569], ["Al", 0.2155, 0.8579, 0.6895], ["N", 0.5389, 0.5062, 0.0509], ["N", 0.2112, 0.8856, 0.5229], ["O", 0.3238, 0.7398, 0.7069], ["Al", 0.6078, 0.6321, 0.9797], ["N", 0.9996, 0.24, 0.0064], ["Al", 0.4656, 0.0001, 0.784], ["O", 0.2397, 0.6865, 0.2989], ["Al", 0.8846, 0.9847, 0.2983], ["Al", 0.1443, 0.976, 0.2213], ["N", 0.1071, 0.133, 0.728], ["N", 0.0603, 0.7052, 0.475], ["Al", 0.6815, 0.0752, 0.455], ["Al", 0.2743, 0.1388, 0.7027], ["O", 0.9489, 0.4913, 0.0137], ["N", 0.7349, 0.3514, 0.9943], ["N", 0.7577, 0.6222, 0.957], ["N", 0.4963, 0.3431, 0.8462], ["O", 0.5186, 0.6452, 0.855], ["O", 0.8006, 0.4279, 0.8], ["O", 0.608, 0.0397, 0.8289], ["O", 0.3365, 0.6702, 0.0825], ["Al", 0.5596, 0.4945, 0.5606], ["Al", 0.2388, 0.1846, 0.3793], ["N", 0.8159, 0.8454, 0.2389], ["Al", 0.3028, 0.5535, 0.3658], ["Al", 0.4703, 0.2352, 0.223], ["N", 0.4119, 0.8606, 0.4091], ["O", 0.3249, 0.6378, 0.494], ["Al", 0.4375, 0.0001, 0.3361], ["N", 0.3048, 0.1407, 0.5385], ["Al", 0.8314, 0.7481, 0.9191], ["O", 0.1665, 0.485, 0.405]]}, "structure_after_r2scan": {"lattice_angstrom": [[11.163, -0.199, 0.012], [-0.199, 11.482, 0.189], [0.012, 0.189, 11.96]], "sites_fractional": [["Al", 0.8473, 0.9994, 0.9145], ["Al", 0.303, 0.9479, 0.9373], ["N", 0.4637, 0.5227, 0.6782], ["N", 0.3707, 0.2352, 0.1033], ["O", 0.655, 0.8291, 0.4586], ["N", 0.4816, 0.072, 0.4679], ["Al", 0.3363, 0.6099, 0.6381], ["Al", 0.34, 0.0734, 0.1472], ["Al", 0.4353, 0.3608, 0.6975], ["O", 0.5564, 0.832, 0.6862], ["O", 0.954, 0.7315, 0.8393], ["Al", 0.6631, 0.3027, 0.5826], ["N", 0.6255, 0.2594, 0.21], ["Al", 0.5266, 0.7534, 0.3989], ["N", 0.1312, 0.7022, 0.0209], ["N", 0.1344, 0.2796, 0.2268], ["Al", 0.0639, 0.3573, 0.3522], ["O", 0.695, 0.2393, 0.7165], ["Al", 0.2718, 0.78, 0.4498], ["N", 0.2578, 0.0502, 0.2882], ["N", 0.4516, 0.8865, 0.8987], ["O", 0.5608, 0.5989, 0.4512], ["N", 0.0441, 0.8731, 0.6679], ["Al", 0.4561, 0.5131, 0.842], ["O", 0.9645, 0.9471, 0.4259], ["O", 0.004, 0.0506, 0.2096], ["N", 0.9859, 0.3342, 0.5944], ["Al", 0.6673, 0.8243, 0.1721], ["Al", 0.2057, 0.443, 0.7719], ["O", 0.6092, 0.7661, 0.0497], ["Al", 0.6717, 0.3286, 0.8408], ["Al", 0.8176, 0.4812, 0.9358], ["Al", 0.3422, 0.02, 0.5551], ["N", 0.2602, 0.9452, 0.087], ["N", 0.3544, 0.1088, 0.8708], ["Al", 0.4115, 0.5503, 0.1421], ["Al", 0.7524, 0.7565, 0.364], ["Al", 0.0491, 0.5775, 0.0975], ["Al", 0.9416, 0.7785, 0.1744], ["Al", 0.8591, 0.3455, 0.4983], ["O", 0.3507, 0.9883, 0.7006], ["O", 0.1964, 0.8734, 0.8502], ["Al", 0.0572, 0.8139, 0.9308], ["Al", 0.645, 0.3973, 0.1163], ["O", 0.8224, 0.6264, 0.4109], ["Al", 0.8113, 0.5989, 0.5621], ["Al", 0.2467, 0.5999, 0.9801], ["Al", 0.2289, 0.7659, 0.1372], ["N", 0.0934, 0.8218, 0.2248], ["Al", 0.5796, 0.5597, 0.3037], ["N", 0.9661, 0.6176, 0.2239], ["Al", 0.601, 0.9001, 0.9688], ["O", 0.8622, 0.24, 0.1805], ["O", 0.9615, 0.5732, 0.63], ["Al", 0.0845, 0.6898, 0.3154], ["O", 0.4789, 0.073, 0.2282], ["O", 0.1964, 0.53, 0.6439], ["O", 0.3659, 0.2592, 0.3509], ["O", 0.2206, 0.2827, 0.9503], ["N", 0.7969, 0.7387, 0.6268], ["O", 0.7886, 0.097, 0.0015], ["Al", 0.7208, 0.0861, 0.7175], ["N", 0.5059, 0.3321, 0.5627], ["Al", 0.939, 0.7458, 0.6947], ["Al", 0.0876, 0.2299, 0.8663], ["Al", 0.6829, 0.8463, 0.605], ["Al", 0.4165, 0.2225, 0.4893], ["Al", 0.9444, 0.4202, 0.7139], ["N", 0.4237, 0.4989, 0.2843], ["O", 0.7043, 0.4875, 0.24], ["Al", 0.8506, 0.5235, 0.2985], ["Al", 0.8343, 0.2357, 0.032], ["O", 0.9206, 0.8017, 0.0331], ["O", 0.8615, 0.0538, 0.7695], ["N", 0.7364, 0.2307, 0.4706], ["O", 0.1075, 0.2307, 0.4354], ["N", 0.0597, 0.3892, 0.8202], ["Al", 0.0104, 0.1979, 0.1573], ["Al", 0.0954, 0.5654, 0.5353], ["N", 0.1761, 0.4729, 0.0717], ["N", 0.6162, 0.7153, 0.2764], ["O", 0.626, 0.9642, 0.1081], ["Al", 0.6395, 0.0886, 0.1938], ["Al", 0.4641, 0.7728, 0.7894], ["Al", 0.1117, 0.228, 0.5871], ["Al", 0.0628, 0.3993, 0.9738], ["O", 0.2861, 0.3165, 0.7308], ["O", 1.0, 0.9616, 0.9011], ["N", 0.2978, 0.5326, 0.8584], ["Al", 0.77, 0.2457, 0.3082], ["Al", 0.2303, 0.3239, 0.1025], ["O", 0.7052, 0.008, 0.5922], ["O", 0.7459, 0.8777, 0.9036], ["Al", 0.0648, 0.8737, 0.5108], ["N", 0.7329, 0.4532, 0.5655], ["Al", 0.3814, 0.2507, 0.937], ["N", 0.9013, 0.3815, 0.3529], ["N", 0.7407, 0.0708, 0.3165], ["Al", 0.0125, 0.0034, 0.7539], ["Al", 0.222, 0.8633, 0.6968], ["N", 0.5303, 0.4977, 0.0602], ["N", 0.2319, 0.9026, 0.5345], ["O", 0.327, 0.744, 0.7067], ["Al", 0.6005, 0.6288, 0.9917], ["N", 0.0011, 0.2426, 0.0029], ["Al", 0.4669, 0.0155, 0.8045], ["O", 0.23, 0.6535, 0.268], ["Al", 0.8822, 0.9846, 0.3065], ["Al", 0.1402, 0.9695, 0.2114], ["N", 0.1071, 0.1398, 0.7388], ["N", 0.0999, 0.7155, 0.4652], ["Al", 0.6639, 0.0787, 0.4599], ["Al", 0.2747, 0.1472, 0.7317], ["O", 0.9513, 0.4934, 0.0123], ["N", 0.7297, 0.3479, 0.9896], ["N", 0.7487, 0.6121, 0.949], ["N", 0.5018, 0.3484, 0.8441], ["O", 0.5176, 0.6524, 0.8671], ["O", 0.8107, 0.4229, 0.7978], ["O", 0.6147, 0.0517, 0.8198], ["O", 0.3493, 0.6723, 0.0784], ["Al", 0.5671, 0.4964, 0.561], ["Al", 0.2161, 0.1909, 0.3358], ["N", 0.8187, 0.8457, 0.2469], ["Al", 0.296, 0.5509, 0.3618], ["Al", 0.4637, 0.2513, 0.2324], ["N", 0.3987, 0.8363, 0.3658], ["O", 0.3283, 0.6358, 0.4873], ["Al", 0.4072, 0.9921, 0.3463], ["N", 0.2819, 0.1691, 0.572], ["Al", 0.8249, 0.7452, 0.9285], ["O", 0.1504, 0.4803, 0.4112]]}, "run_times": ["r²SCAN and HSE06 on the channel's crystal in our DFT code (8 atoms): 8 s on 16 vCPUs (Intel Xeon).", "melt and quench of the insulator on the channel with PET-MAD, 10 runs (303 atoms): 832 to 2,089 s each on 16 vCPUs (AMD EPYC, Intel Xeon).", "r²SCAN relaxation of the stack in our DFT code, 10 runs (399 atoms): 154 to 648 s each on 16 vCPUs (AMD EPYC, Intel Xeon).", "melt, quench and vibrations of the glass with PET-MAD, on its energy's gradient, 6 runs (132 atoms): 3,663 to 5,017 s each on 4 vCPUs (Intel Xeon).", "r²SCAN relaxation of the glass in our DFT code, 6 runs (132 atoms): 74 to 415 s each on 16 vCPUs (AMD EPYC, Intel Xeon).", "levels of the glass in our DFT code, once with HSE06 and twice with dielectric-dependent PBE0, 6 runs (132 atoms): 124 to 283 s each on 16 vCPUs (AMD EPYC)."]}